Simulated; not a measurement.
{"formula": "ZrO2", "space_group": "P2_1/c", "property": "point defect", "of": {"defect": "As on O's site", "site": ["O", "4e", 0.4313, 0.1674, 0.6551]}, "method": {"name": "HSE06 supercell at one k-point, with the atoms relaxed from where r²SCAN left them after a search in PBEsol, and corrected for its size, with r²SCAN's changes of energy in a larger supercell of 144 atoms", "program": "VASP 6.6.1, with our DFT code for the band gap and the permittivities, and pydefect 0.10.1 for the correction", "known_error": "This sort of defect wasn't checked systematically, but donors' levels deeper than 0.1 eV were 0.3 eV from measured ones on average, and anion vacancies' 0.5 eV; those tests had no larger supercell and no relaxation in the hybrid. This method failed a later check on impurities of many sorts, though it would have passed without the cases in Ge. It missed 11 of 52 measured levels, and we allowed at most a fifth. With each missed one put at a band edge, it was off by 17% of the gap on average, and a guess of mid-gap by 24%. That leaves out 54 more, which it hadn't settled or hadn't been run for. Of the 33 in hosts other than Ge it missed 2, and was off by 9%, against that guess's 24%."}, "notes": ["The remaining notes are on the crystal's structure and ground state.", "The gap in r²SCAN is typically 20 to 30% too narrow, by our tests."], "caution": "Some of these results are doubtful; see the notes after them.", "values": {"host_band_gap_eV": 5.26, "stable_charges": [3, 1, -1], "further_charges_may_be_stable": true, "transition_levels": [{"charges": "+3/+1", "above_valence_band_eV": 2.77, "below_conduction_band_eV": 2.49}, {"charges": "+1/-1", "above_valence_band_eV": 3.54, "below_conduction_band_eV": 1.71}]}, "structure": {"cell": {"a": 5.154, "b": 5.225, "c": 5.332, "beta": 99.41}, "sites": [["Zr", "4e", 0.2239, 0.0422, 0.2903], ["O", "4e", 0.0503, 0.7427, 0.5222], ["O", "4e", 0.4313, 0.1674, 0.6551]], "relaxed_in": "r²SCAN", "starting_structure": "a measured one from the Crystallography Open Database"}, "ground_state": {"method": "r²SCAN", "program": "our DFT code", "energy_above_hull_meV_per_atom": 0, "magnetic_order": "none"}, "notes_on_the_results": {"notes": ["Charges from +3 to −1 were calculated, in a supercell of 72 atoms whose images lie 9.6 Å apart. There, at one mean-value k-point, away from Γ, VASP relaxed 71 defect structures with PBEsol, and then, with r²SCAN, the best at each charge that the defect held. A relaxation stops, often at its first step in the second functional, once it is predicted to gain under 4 meV more in the first or 8 meV in the second, and that gain is counted. One that runs out of steps may have up to 50 meV left. The size correction (after Kumagai and Oba) uses a static permittivity of 17 to 23 by axis. Each of two sites of O had its own search through the charges. The numbers here are for the site O2, on which the defect costs least in r²SCAN, to within 0.05 eV, at a charge of +1.", "VASP then relaxed the perfect cell and five of the defect's structures in HSE06, on the same lattice. The perfect cell's atoms moved by up to 0.01 Å, which gained 0.03 eV, and the defect's structures were given the same moves beforehand. The valence-band top is the perfect cell's highest level, moved by r²SCAN's step from its k-point to the true top. The gap of 5.26 eV is HSE06's by our DFT code on r²SCAN's structure, plus the 0.05 eV by which relaxing widened it at the cell's k-point.", "With r²SCAN, VASP also relaxed the states that are stable or nearly so in a larger supercell, of 144 atoms whose images lie 12.5 Å apart, and corrected them likewise. That changed their energies by +0.08 eV at +3, +0.04 eV at +2, +0.06 eV at +1, +0.02 eV at 0 and +0.03 eV at −1. HSE06 wasn't run in that cell, and its energies at those charges are given the same changes.", "As the Fermi level rises through the gap, the defect's charge goes from +3 to +1, then −1. (+3/+1) lies 2.77 eV above the valence-band top and 2.49 eV below the conduction-band bottom. It takes more than one electron at once (negative U), and there the charge +2 lies 0.17 eV higher. (+1/−1) lies 3.54 eV above the valence-band top and 1.71 eV below the conduction-band bottom. It takes more than one electron at once (negative U), and there the charge 0 lies 0.16 eV higher.", "Counting from the valence-band top, the study from r²SCAN's energies, in HSE06's gap of 5.21 eV on r²SCAN's structure, has (+3/+1) at 2.68 eV; (+1/−1) at 3.42 eV.", "At a charge of −1, it has 4 Zr at 2.47 to 2.81 Å and 7 O at 2.74 to 2.97 Å, where O had 3 Zr at 2.06 to 2.15 Å and 5 O at 2.54 to 2.98 Å, and lies 1.0 Å off the site. At a charge of +1, it has 1 O at 1.97 Å, where O had 3 Zr at 2.06 to 2.15 Å (of which 3 Zr are now 2.52 to 3.29 Å away), and lies 1.4 Å off the site. At a charge of +3, it has 2 O at 1.81 to 1.87 Å, where O had 3 Zr at 2.06 to 2.15 Å (of which 3 Zr are now 2.65 to 2.88 Å away), and lies 1.4 Å off the site.", "The defect's own relaxation in HSE06 gained 0.02 eV at +3, 0.02 eV at +2, 0.03 eV at +1, 0.02 eV at 0 and 0.03 eV at −1.", "The following capture's numbers are only for information, and aren't settled, since one of its two states isn't counted as stable. At a charge of −1 the defect can capture a hole from the valence-band top, which frees 3.38 eV. The atoms then move, by 2.4 amu^½ Å in mass-weighted distance, and give 0.93 eV to phonons, so the emission peaks at 2.45 eV. Of that relaxation, 0.31 eV is the correction for the cell's size, mostly for the ions' polarisation beyond it. The motion and its forces are only those within the cell. By the forces that set off that motion, the phonons' mean energy is 56 meV, and so the Huang–Rhys factor is 17. That makes the band 0.54 eV wide at half its height in the cold, and 0.61 eV at 300 K. The two states' parabolas cross 1.6 eV up, which is the classical barrier to capture without light. Any error in HSE06's gap passes into these energies. This capture is at the level (0/−1), 3.38 eV above the valence-band top and 1.88 eV below the conduction-band bottom. That isn't among the levels above, since the state at a charge of 0 misses being stable by 0.16 eV where it comes nearest. In that state, with one unpaired electron and 47% of the atoms' spin on one As, it has 4 Zr at 2.49 to 2.85 Å and 8 O at 2.62 to 3.03 Å, where O had 3 Zr at 2.06 to 2.15 Å and 5 O at 2.54 to 2.98 Å, and lies 1.1 Å off the site.", "The levels on the other site are only for information, and are from r²SCAN's energies in the first supercell, counted from HSE06's valence-band top. On O1 it costs 0.05 eV less in mid-gap, and has (+3/−1) at 3.30 eV.", "No charge more positive than +3 was calculated, though it may reach one, so a level may be missing. Only the nearest neighbours are listed, so longer bonds may be left out. An element's sites are numbered in the order in which the structure lists them.", "HSE06 often makes so wide a gap too narrow, by a few tenths of an eV or, in the widest, by over 2 eV, so levels may lie further from one edge or both than is given, and one just inside the true gap may be missed.", "The functionals r²SCAN and HSE06 agree that this defect can turn positive (a donor level) or negative (an acceptor level), and that it is stable at a charge of +3, +1 and −1. A level counts here however deep it is, and needn't dope the crystal. Further charges may be stable in each. Of the levels that can be compared, (+3/+1) differs most: r²SCAN and HSE06 put it 51% and 53% of the way up their gaps, and differ by 2% of the gap. These results aren't independent: the hybrid starts from r²SCAN's structures and spins and tries no other charge, and r²SCAN takes HSE06's band edges. The defect wasn't calculated in DD-RSH-CAM."]}, "run_times": {"this_property": ["Our DFT code, r²SCAN single point (12 atoms, 72 k-points): 8 s on 4 vCPUs (AMD EPYC).", "Our DFT code, HSE06 single point with band energies (12 atoms, 40 k-points, bands at 5 k-points): 29 s on 16 vCPUs (AMD EPYC).", "Our DFT code, r²SCAN single point with band energies (12 atoms, 126 k-points, bands at 4 k-points): 7 s on 4 vCPUs (AMD EPYC).", "Our DFT code, r²SCAN DFPT Γ-point phonons, permittivity and Born charges with their ground state (12 atoms, 72 k-points, further k-points of its own for the field's response): 28 s on 16 vCPUs (Intel Xeon).", "pydefect, finite-size charge corrections, 81 runs: 2 to 4 s each on 4 vCPUs (AMD EPYC), summing to 3.3 min.", "Its runs, timed or not, include those on the perfect crystal, and the semilocal search for the defect's structures."]}}